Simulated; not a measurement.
{"formula": "MgIn2Te4", "space_group": "I-42m", "property": "refractive index and optical absorption", "method": {"name": "r²SCAN+rVV10 by independent particles, moved to HSE06's gap, without excitons, local fields, phonons or spin–orbit coupling", "program": "dft", "known_error": "In our tests on 54 crystals with direct gaps over 1.2 eV, it missed the refractive index measured below the gap by 3% on average, while Abbe numbers were about a quarter too high, and absorption near the edge was often only half the measured."}, "notes": ["If p, d or f levels of Te form a band edge, spin–orbit coupling mixes them, which can shrink the spread between polarisations.", "The onsets share the error of HSE06's gap. In our tests on 150 semiconductors to which it gave 1 to 4 eV, HSE06 missed the measured gap by 0.3 eV on average, and was up to about 1 eV too narrow in ionic ones.", "The remaining notes are on the crystal's structure and ground state.", "Without spin–orbit coupling, a narrow gap in r²SCAN+rVV10 of a compound of Sb, Te, Hg or Tl can be too wide as well as too narrow.", "With spin–orbit coupling a gap in r²SCAN+rVV10 is usually too narrow, so it needn't be nearer the real one than the gap without."], "caution": "Some of these results are doubtful; see the notes after them.", "structure": {"cell": {"a": 6.239, "c": 12.61}, "sites": [["Mg", "2a", 0, 0, 0], ["In", "4d", 0, 0.5, 0.25], ["Te", "8i", 0.227, 0.227, 0.3871]], "relaxed_in": "r²SCAN+rVV10", "starting_structure": "a calculated one from the Materials Project"}, "values": {"refractive_index_at_long_wavelengths": 2.78, "electronic_permittivity": 7.72, "refractive_index_at_589_nm": 3.22, "refractive_index_at_589_nm_by_polarisation": {"across c": 3.17, "along c": 3.32}, "birefringence_at_long_wavelengths": 0.039, "birefringence_at_589_nm": 0.15, "abbe_number": null, "onset_of_direct_absorption_at_1_per_μm_eV": 1.59, "onset_above_band_gap_eV": 0.08, "onset_of_direct_absorption_at_10_per_μm_eV": 2.51, "direct_absorption_at_589_nm_per_μm": 4.5, "efficiency_of_an_ideal_solar_cell_0.5_μm_thick_by_direct_absorption_percent": 28.1}, "ground_state": {"method": "r²SCAN+rVV10", "program": "dft", "energy_above_hull_meV_per_atom": 0, "magnetic_order": "none"}, "notes_on_the_results": {"notes": ["Every transition is moved up by 0.35 eV, which makes the least direct gap 1.52 eV, as in HSE06. That is also its band gap.", "The transition across r²SCAN+rVV10's least direct gap, at Γ, is allowed: its Kane energy 2|p|²/m is 4.25 eV, as a mean over polarisations (6.4 across c and 0.00 along c). That is summed over the 2 transitions within about 0.03 eV of the lowest.", "Some polarisation reaches 1 per μm at 1.55 eV, and at 1.83 eV all of them do, a spread of 0.28 eV. By axis, it is first reached at 1.55 eV across c and 1.83 eV along c.", "Up to 9 eV, the mean ε₂, smoothed, has peaks of 11 at 4.3 eV and 12 at 5.0 eV.", "Light of 589 nm lies above the direct gap, so the index there is the real part of a complex one, which we haven't tested and which can change fast with the wavelength. The mean index rises by 0.2925 from 656 to 486 nm, for an Abbe number of 7.6, which doesn't count, since the crystal absorbs at or near those wavelengths.", "Sunlight (AM1.5G) offers 28.4 mA/cm² above the band gap of 1.52 eV, of which a film 500 nm thick on a mirror, with no reflection at its front, absorbs 25.1. With only the radiative loss of a perfect absorber with that gap, a film's efficiency would be 28.1%.", "Spin–orbit coupling, which is left out, narrows the least direct gap by 0.29 eV, and may move the onsets by as much. The absorption at 589 nm could then be much stronger."]}, "run_times": {"this_property": ["HSE06 single point with band energies (7 atoms, 75 k-points, bands at 5 k-points): 51 s on 16 vCPUs (AMD EPYC).", "r²SCAN+rVV10 single point with independent-particle optics, 2 runs (7 atoms, 75 k-points): 32 s (1 k-point for the optics, 13 empty bands) and 2.3 min (43 empty bands) on 4 vCPUs (AMD EPYC).", "Together these used 25 vCPU-minutes."]}}